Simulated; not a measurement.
{"formula": "Zr2AuAl2", "space_group": "P4/mbm", "property": "relaxed structure and formation energy", "method": {"name": "r²SCAN", "program": "our DFT code", "known_error": "On alloys and other crystals with few anions or none in our tests, it missed measured formation enthalpies by 0.05 eV per atom and volumes by 1.5% on average. Its competing phases and elements may have used one too. Put on one zero, their energies agreed within 0.13 meV per atom in nine of ten, but about one magnetic run in fifty ended in another state."}, "notes": ["A learned potential took the relaxation's first steps, and DFT finished it. No distortion of lower symmetry was looked for, except any that an order of spins or orbitals brings, so the crystal may be unstable against one.", "The values with spin–orbit coupling rest on a further run, with no atom moved. All the others leave it out. In our tests on six compounds, our DFT code and VASP differed by 0.01 eV per atom on average in the coupling's effect on the formation energy.", "The hull is built from a list of measured and predicted phases of these elements, in the same method. Most of those were relaxed by a learned potential and then loosely by DFT, which in a few left the potential's cell as it was.", "In our tests the cohesive energies of 22 transition metals missed by 0.4 eV per atom on average, and a compound carries its elements' errors in proportion.", "The states at the Fermi level are averaged over about 0.1 eV.", "The formation energy is relative to ω-Zr (lower in r²SCAN than its usual form), fcc Au and fcc Al.", "Our list of phases has no other structure of this formula, so none was compared."], "values": {"formation_energy_eV_per_atom": -0.638, "energy_above_hull_meV_per_atom": 7, "cohesive_energy_eV_per_atom": 5.04, "band_gap_eV": 0.0, "states_at_fermi_level_per_eV_per_atom": 0.27, "unenhanced_sommerfeld_coefficient_mJ_per_K2_per_mol_of_atoms": 0.64, "density_g_per_cm3": 7.66, "volume_Å3_per_atom": 18.78, "magnetic_order": "none", "formation_energy_with_spin_orbit_eV_per_atom": -0.658, "band_gap_with_spin_orbit_eV": 0.0, "states_at_fermi_level_with_spin_orbit_per_eV_per_atom": 0.27, "dimensions_of_bonding": 3, "is_polar": false, "nearest_neighbours_Å": {"Au–Al": 2.56, "Zr–Al": 2.85}, "neighbours": {"Zr": "6 Al (2 at 2.85 and 4 at 2.94 Å), 5 Zr (1 at 3.05 and 4 at 3.49 Å) and 4 Au at 3.28 Å", "Au": "4 Al at 2.56 Å and 8 Zr at 3.28 Å [cuboctahedron]", "Al": "2 Au at 2.56 Å, 1 Al at 2.57 Å and 6 Zr (2 at 2.85 and 4 at 2.94 Å)"}, "lowest_mixture_of_other_formulas": [{"formula": "Zr2AuAl3", "space_group": "R-3m", "share_of_atoms": 0.686, "formation_energy_eV_per_atom": -0.683, "structure_is_by_analogy": true}, {"formula": "Zr4AuAl2", "space_group": "Cmmm", "share_of_atoms": 0.2, "formation_energy_eV_per_atom": -0.539, "structure_is_from": "our own calculations"}, {"formula": "ZrAu", "space_group": "P4/nmm", "share_of_atoms": 0.114, "formation_energy_eV_per_atom": -0.599, "structure_is_by_analogy": true}], "energy_above_that_mixture_meV_per_atom": 7}, "structure": {"cell": {"a": 6.592, "c": 4.322}, "sites": [["Zr", "4g", 0.1638, 0.6638, 0], ["Au", "2b", 0, 0, 0.5], ["Al", "4h", 0.3623, 0.8623, 0.5]], "relaxed_in": "r²SCAN", "before_relaxation": {"source": "a calculated one from the Open Quantum Materials Database", "space_group": "P4/mbm", "cell": {"a": 6.638, "c": 4.316}, "sites": [["Zr", "4g", 0.1638, 0.6638, 0], ["Au", "2b", 0, 0, 0.5], ["Al", "4h", 0.3629, 0.8629, 0.5]]}}, "notes_on_the_results": {"notes": ["The relaxed crystal is itself among the listed phases, one from OQMD.", "No lower state came from starting with parallel spins.", "Its electrons could fill whole bands, but these overlap the next by at least 1.51 eV."]}, "run_times": {"relaxation_and_ground_state": ["The learned potential PET-MAD, first guess at the structure, which DFT may not use (10 atoms): 9 s on 4 vCPUs (Intel Xeon).", "Our DFT code, r²SCAN single point, 5 runs (10 atoms): from 11 s (48 k-points, spin-polarised) to 18 s (160 k-points, spin-polarised, light settings) on 4 vCPUs (AMD EPYC), summing to 72 s.", "Our DFT code, r²SCAN relaxation (10 atoms, 192 k-points, 6 steps): 27 s on 4 vCPUs (AMD EPYC).", "Our DFT code, r²SCAN single point with band energies (10 atoms, 216 k-points, bands at 138 k-points): 9 s on 16 vCPUs (AMD EPYC).", "Our DFT code, r²SCAN single point with density of states (10 atoms, 175 k-points, 1,400-point k-mesh for the density of states): 7 s on 16 vCPUs (AMD EPYC).", "Our DFT code, r²SCAN+SOC single point with density of states (10 atoms, 175 k-points, 1,400-point k-mesh for the density of states): 23 s on 16 vCPUs (AMD EPYC).", "Together these used 18 vCPU-minutes."]}}